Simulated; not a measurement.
{"material": "amorphous In₆Se₉₄", "nominal_atomic_percent": {"In": 6.0, "Se": 94.0}, "how_its_cells_were_made": "A learned potential (a NEP) cooled 6 melts of about 100 atoms (starting temperature 1200 K) at 0.7 K/ps, under 0.3 GPa, and another, PET-MAD, annealed them. VASP, in r²SCAN+rVV10 without spin, then relaxed each glass's atoms and volume at 0 K. The melts were cooled under a load, which was chosen to bring six trial glasses near their measured densities. So fast a quench leaves more disorder than a real glass has, and the composition may really crystallise or unmix.", "cell": "Number 1 of 6. One cell's values scatter about the glass's.", "atoms_in_the_cell": {"In": 6, "Se": 94}, "structure": {"method": "A learned potential's quench, last relaxed in r²SCAN+rVV10 by our DFT code.", "cubic_cell_side_angstrom": 14.457, "positions_angstrom": {"In": [[11.3, 3.72, 10.02], [13.51, 6.0, 8.32], [1.0, 8.36, 11.15], [0.33, 4.76, 11.85], [0.83, 8.7, 6.76], [13.86, 1.57, 7.63]], "Se": [[12.96, 11.92, 0.41], [10.21, 11.57, 5.65], [11.07, 11.39, 3.38], [12.66, 13.65, 7.28], [1.2, 3.8, 9.55], [8.47, 12.78, 10.81], [1.41, 7.12, 8.83], [9.95, 7.52, 11.92], [4.77, 4.42, 11.11], [11.04, 8.19, 4.94], [13.93, 11.58, 10.42], [0.43, 1.6, 9.99], [5.56, 12.06, 3.42], [3.91, 1.01, 11.65], [1.95, 2.98, 0.01], [7.82, 7.36, 9.1], [4.7, 11.46, 7.76], [9.87, 2.77, 0.18], [1.99, 4.21, 3.95], [2.97, 0.35, 2.7], [2.17, 13.87, 6.31], [1.2, 9.93, 0.48], [11.45, 13.8, 9.27], [2.08, 12.64, 2.16], [5.28, 4.3, 8.83], [9.81, 1.07, 8.94], [8.26, 9.18, 12.02], [5.72, 2.51, 12.06], [8.31, 4.65, 2.41], [3.34, 8.96, 1.02], [4.51, 9.03, 10.15], [6.93, 14.04, 9.45], [3.38, 0.23, 13.77], [12.58, 5.86, 10.91], [4.79, 7.83, 12.12], [4.69, 9.62, 13.74], [7.66, 10.79, 0.54], [6.95, 7.41, 6.97], [5.69, 5.62, 0.19], [8.91, 5.41, 12.19], [9.85, 11.65, 9.34], [12.5, 7.76, 0.07], [2.68, 9.92, 5.45], [0.1, 12.7, 3.37], [1.14, 1.42, 5.71], [9.29, 9.46, 5.88], [4.95, 2.39, 4.75], [9.59, 4.83, 5.85], [3.69, 2.74, 7.96], [9.14, 6.4, 1.11], [10.47, 9.22, 2.83], [13.1, 9.9, 7.54], [4.59, 6.84, 6.75], [6.78, 11.56, 6.8], [6.69, 13.23, 5.1], [4.96, 12.98, 14.19], [5.0, 5.21, 2.4], [1.76, 5.26, 6.04], [7.87, 9.73, 9.76], [4.88, 13.04, 9.66], [12.11, 0.77, 2.37], [7.05, 7.47, 0.53], [0.74, 12.74, 12.08], [11.86, 1.77, 11.65], [13.83, 4.91, 1.97], [9.71, 1.57, 12.65], [12.87, 5.36, 14.38], [4.11, 8.09, 4.87], [9.35, 12.34, 0.02], [12.26, 3.73, 7.54], [14.05, 8.59, 1.57], [14.26, 6.54, 5.58], [0.53, 12.27, 5.66], [12.46, 2.3, 4.16], [11.96, 4.4, 3.35], [2.68, 5.79, 2.36], [2.6, 10.35, 10.47], [14.4, 2.59, 13.3], [11.75, 8.04, 7.98], [1.35, 1.87, 2.03], [4.99, 1.14, 6.81], [8.24, 3.08, 6.79], [7.2, 10.48, 2.83], [13.64, 13.74, 13.52], [7.86, 5.64, 4.5], [6.83, 14.43, 0.15], [11.15, 11.01, 13.68], [9.28, 1.01, 6.61], [6.16, 1.85, 1.32], [1.76, 6.62, 12.87], [6.93, 1.86, 3.59], [13.2, 9.6, 11.46], [8.78, 4.44, 10.05], [9.87, 1.09, 1.83]]}}, "density": {"method": "The volume that VASP's r²SCAN+rVV10 gave after the learned potential's quench.", "known_error": "It was about 4% under the measured density in 32 chalcogenide glasses and films.", "g_per_cm3": 4.46}, "thermal_conductivity": {"method": "Calculated by the harmonic theory of Allen and Feldman, in r²SCAN+rVV10 without spin, by our plane-wave PAW DFT code. That relaxed the cell's atoms again at its volume, to 0.003 eV/Å, and found its force constants by perturbation theory, at 300 eV and Γ. They were interpolated to 4×4×4 wavevectors. The long-ranged forces of the Born charges are left out in this cell, where the filled and empty levels at that k-point, which may be a defect's, lie within 0.5 eV, and the levels there are smeared by 0.05 eV. A mode's diffusivity sums its couplings to the others by the heat flux, and we gave that sum's delta function a Gaussian's standard deviation of 0.34 meV, which is four spacings of the lower half of the modes. The modes have Bose–Einstein statistics, and the structure is frozen at every temperature. Anharmonicity, the long free paths of sound waves, any electrons' heat and a film's interfaces are left out.", "known_error": "It usually reads low, and it failed its check on changes. For about 35 chalcogenide glasses and films at room temperature, it gave a median of about 0.75 of the measured value, and 0.6 to 1.15 for eight in ten. Most bulk selenides read about 0.7, as did Ge₂Sb₂Te₅, the best-measured film, while one laboratory's films and two Te-rich glasses mostly read high. It followed the changes among bulk Ge–Ga–Se glasses, but among like tellurides it did worse than assuming none. Other temperatures are unchecked, and many such glasses soften or crystallise below 600 K.", "cautions": ["Some of these results are doubtful; see the notes after them."], "at_300_k_w_per_m_k": 0.132, "along_x_y_and_z_at_300_k_w_per_m_k": [0.123, 0.133, 0.14], "by_temperature_w_per_m_k": {"100 K": 0.123, "150 K": 0.128, "200 K": 0.13, "250 K": 0.132, "300 K": 0.132, "400 K": 0.133, "500 K": 0.133, "600 K": 0.133}, "notes_on_the_results": {"cautions": ["In this cell, some interpolated modes away from Γ are imaginary, and are left out."]}}, "run_times": ["r²SCAN+rVV10 relaxation, perturbation theory and Allen–Feldman sums in our DFT code (100 atoms): 1,014 s on 16 vCPUs (AMD EPYC)."]}